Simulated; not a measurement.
{"formula": "C10H16N10OS2", "space_group": "P-1", "property": "spin–orbit splittings at the band edges", "method": {"name": "r²SCAN with spin–orbit coupling", "program": "dft", "known_error": "In our tests on 11 semiconductors with no atom heavier than tellurium, r²SCAN's split-off energies were typically 5% under the measured ones (in Carrier and Wei, arXiv:cond-mat/0403409), while its gaps are usually too narrow, and its spin splittings have had only one test against measurement (Sakano et al., arXiv:1205.3005)."}, "notes": ["The bands, and so the gap, were made self-consistent with spin–orbit coupling, with no atom moved.", "The crystal has an inversion, which with time reversal keeps every level twofold, so no band's spins are split.", "Coordinates of k are in the reciprocal axes of the conventional cell.", "The remaining notes are on the crystal's structure and ground state.", "In a crystal of molecules, the gap in r²SCAN+rVV10 was typically 35 to 45% narrower than by G₀W₀ in our tests."], "values": {"r²SCAN_gap_without_the_coupling_eV": 2.42, "r²SCAN_gap_with_the_coupling_eV": 2.42, "valence_top_at": "near k = (0.08, 0.08, 0.17)", "conduction_bottom_at": "zone-boundary point k = (0, 0.5, 0)", "valence_spin_splitting_meV": 0, "valence_spin_splitting_coefficient_α_eV_Å": 0, "conduction_spin_splitting_meV": 0, "conduction_spin_splitting_coefficient_α_eV_Å": 0}, "structure": {"cell": {"a": 7.68, "b": 7.804, "c": 15.086, "alpha": 82.31, "beta": 90.31, "gamma": 60.96}, "sites": [["C", "2i", 0.0304, 0.2338, 0.0044], ["C", "2i", 0.08, 0.3868, 0.3373], ["C", "2i", 0.1082, 0.7136, 0.9277], ["C", "2i", 0.1774, 0.243, 0.8846], ["C", "2i", 0.1364, 0.2078, 0.3906], ["C", "2i", 0.1791, 0.9225, 0.7209], ["C", "2i", 0.2172, 0.3919, 0.4605], ["C", "2i", 0.295, 0.0581, 0.9341], ["C", "2i", 0.2963, 0.4503, 0.5296], ["C", "2i", 0.4588, 0.7438, 0.2553], ["H", "2i", 0.0068, 0.7824, 0.3334], ["H", "2i", 0.0101, 0.4359, 0.2698], ["H", "2i", 0.0657, 0.8674, 0.232], ["H", "2i", 0.123, 0.0808, 0.3799], ["H", "2i", 0.2031, 0.3011, 0.8201], ["H", "2i", 0.2408, 0.5668, 0.9398], ["H", "2i", 0.2471, 0.9392, 0.0613], ["H", "2i", 0.1927, 0.4132, 0.1128], ["H", "2i", 0.273, 0.1079, 0.5247], ["H", "2i", 0.2721, 0.6018, 0.5198], ["H", "2i", 0.3332, 0.6515, 0.8031], ["H", "2i", 0.3603, 0.3327, 0.1882], ["H", "2i", 0.4327, 0.9315, 0.9217], ["H", "2i", 0.3643, 0.0333, 0.1971], ["H", "2i", 0.4329, 0.5255, 0.6614], ["H", "2i", 0.4855, 0.9603, 0.3039], ["O", "2i", 0.3128, 0.2892, 0.141], ["N", "2i", 0.0197, 0.1003, 0.7149], ["N", "2i", -0.0138, 0.6489, 0.0716], ["N", "2i", 0.0702, 0.8404, 0.8563], ["N", "2i", 0.1287, 0.5013, 0.3814], ["N", "2i", 0.1993, 0.0553, 0.0094], ["N", "2i", 0.2046, 0.7875, 0.7935], ["N", "2i", 0.2235, 0.2133, 0.4683], ["N", "2i", 0.3878, 0.3234, 0.6008], ["N", "2i", 0.4525, 0.3837, 0.6673], ["N", "2i", 0.4338, 0.9247, 0.251], ["S", "2i", 0.3511, 0.8512, 0.6432], ["S", "2i", 0.3875, 0.6621, 0.1706]], "relaxed_in": "r²SCAN+rVV10", "starting_structure": "a measured one from the Crystallography Open Database"}, "ground_state": {"method": "r²SCAN+rVV10", "program": "dft", "energy_above_hull_meV_per_atom": 176, "magnetic_order": "none"}, "notes_on_the_results": {"notes": ["Without the coupling, neither edge is a threefold level that lies clear of the other bands, so no split-off energy is given.", "The remaining notes are on the crystal's structure and ground state.", "Its volume ends 7% smaller than in the measured structure from which it began. The calculation leaves out thermal and zero-point expansion."]}, "run_times": {"this_property": ["r²SCAN single point, 2 runs (78 atoms): 15 s (18 k-points) and 43 s (60 k-points) on 16 vCPUs (Intel Xeon).", "r²SCAN single point with band energies, 3 runs (78 atoms, 18 k-points): from 26 s (bands at 15 k-points) to 65 s (bands at 71 k-points) on 16 vCPUs (Intel Xeon), summing to 2.2 min.", "r²SCAN+SOC single point with band energies (78 atoms, 18 k-points, with a search for the band edges over many further k-points): 55 s on 16 vCPUs (Intel Xeon).", "Together these used 66 vCPU-minutes."]}}